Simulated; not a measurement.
{"formula": "CaMg3Ga4", "space_group": "P4/mmm", "property": "optical response and colour of a metal", "method": {"name": "r²SCAN", "program": "dft", "known_error": "In our tests on 21 metals, its reflectance near 633 nm missed the measured one by 4 percentage points in the median, but by 19 to 28 in copper, TiN and AuAl₂, and in an earlier test by 38 in VN."}, "notes": ["The spectrum is that of independent particles, without local fields or spin–orbit coupling. The free electrons' damping isn't calculated, but taken as 0.1 eV. The transitions between bands are smeared by 0.1 eV, and their lifetimes, which would smooth peaks and dips, are left out.", "A reflectance is a flat surface's at normal incidence, and the colour is that of its mirror reflection in daylight. They and ε are means over polarisations. The film is free-standing and has that mean ε, and the sunlight is AM1.5G. The sphere is far smaller than the wavelength, and a value for a range is a mean over photon energy. The dip is the lowest clear local minimum from 390 to 750 nm, and its place is only rough.", "The lowest plasmon is taken as the first energy at which ε₁ rises through zero with an ε₂ under 2, or under 5 if that zero is sharp. The strongest peak of energy loss can lie far higher. Over 8 eV ε₁ often grazes zero, so the plasmon can be many eV wide, and another zero could have counted. Its energy hasn't been tested against measurement."], "structure": {"cell": {"a": 4.777, "c": 6.967}, "sites": [["Ca", "1a", 0, 0, 0], ["Mg", "1b", 0, 0, 0.5], ["Mg", "1c", 0.5, 0.5, 0], ["Mg", "1d", 0.5, 0.5, 0.5], ["Ga", "4i", 0, 0.5, 0.2735]], "relaxed_in": "r²SCAN", "starting_structure": "a calculated one from the Alexandria database"}, "values": {"unscreened_plasma_energy_of_free_electrons_eV": 6.58, "least_unscreened_plasma_energy_over_polarisations_eV": 6.12, "polarisation_of_plasmon_and_onset": "none, as they are those of the mean ε", "lowest_plasmon_eV": 12.89, "interband_onset_eV": null, "reflectance_percent": {"450 nm": 63, "550 nm": 79, "633 nm": 87, "650 nm": 88}, "permittivity_at_633_nm": {"ε1": -24, "ε2": 9.6}, "dip_in_reflectance": {"wavelength_nm": 430, "reflectance_percent": 60}, "interband_ε2": {"0.5 eV": 128, "0.75 eV": 79, "1 eV": 55, "1.25 eV": 34, "1.5 eV": 21, "2 eV": 8.5, "3 eV": 12, "5 eV": 3.8}, "plasmonic_quality_−ε1/ε2_at_633_nm": 2.5, "colour_CIELAB": {"L*": 92, "a*": 1, "b*": 13, "C*": 13}, "sunlight_absorbed_by_an_opaque_piece_percent": 17, "daylight_through_a_10_nm_film_percent": 31, "width_of_hyperbolic_range_eV": 0.0, "absorption_of_a_small_sphere_in_water_um2_per_um3": {"400 to 700 nm": 15, "700 to 1350 nm": 1.2}, "mean_interband_ε2_from_800_to_2500_nm": 57}, "ground_state": {"method": "r²SCAN", "program": "dft", "energy_above_hull_meV_per_atom": 102, "magnetic_order": "none"}, "notes_on_the_results": {"notes": ["The free electrons' plasma energy is 6.58 eV (6.8 across c and 6.1 along c). With the transitions between bands, the lowest plasmon lies at 12.89 eV, where the mean ε₁ rises through zero and ε₂, with the free electrons' part, is 0.13.", "Up to 8 eV, the mean ε₂ of the transitions between bands has a local peak of 12 at 3.1 eV. It is already over 1 at 0.3 eV, the lowest energy that is looked at, so no onset is given. A clear window, in which it stays under 1 just above the plasmon, is looked for only where the plasmon lies under 5 eV.", "At 633 nm, depending on the polarisation, it reflects 90% across c and 83% along c, a contrast of 7 points.", "Between 0.5 and 5 eV, a small sphere of it in water absorbs with its most prominent peak at 2.80 eV, where its cross-section for each volume is 27 μm² per μm³ and ε is −5.8 + 8.8i for the polarisation that absorbs most. By 5 eV that cross-section has risen further, to 98. The sphere's plasmon needs ε₁ near −3.5 and a small ε₂."]}, "run_times": {"this_property": ["r²SCAN single point with independent-particle optics (8 atoms, 392 k-points, 196-point k-mesh for the optics, 100 bands, k·p interpolation between the k-points): 57 s on 4 vCPUs (AMD EPYC)."]}}